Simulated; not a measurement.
{"molecule": "FeCp(OH)", "what": "The cross section and rate for the ionisation of (cyclopentadienyl)(hydroxo)iron by electrons, with its polarisability, in the gas", "formula": "C5H6FeO", "ligands": {"Cp": "cyclopentadienyl", "OH": "hydroxo"}, "about": "Each species is calculated as one molecule in vacuum, in its lowest form found. Molecules are chosen to fill series, and some have never been made.", "series": ["The ions of MCp(OH), in the gas", "The ions of Fe(OH)X, in the gas", "The ions of FeCpX, in the gas", "The ions of FeCp₂₋ₙ(OH)ₙ, in the gas"], "method": {"structure": "The lowest form found of the neutral, a quintet, from starts that the learned potential OrbMol-v2 proposed. It was relaxed in ωB97X-D3(BJ), in PySCF.", "cross_section": "The binary-encounter-Bethe (BEB) model of Kim and Rudd (Phys. Rev. A 50, 3954), a formula with no fitted constant, on the binding and kinetic energies of Hartree–Fock orbitals from PySCF 2.15.1. Those are in def2-TZVP. The level with the largest share (92%) of the orbital that ωB97X-D3(BJ)'s ion lacks is moved to ωB97M-V's vertical ionisation energy, as is any that lies above that, and the others keep Hartree–Fock's energies, which are often too deep. The rates depend strongly on those levels, so they're rougher than the peak. It's the total over all the ions that a collision gives, but leaves out excitation followed by autoionisation. Orbitals of like energies are listed together. Atoms beyond Ne have that basis uncontracted, and SBKJC core potentials, after Huo and Kim (Chem. Phys. Lett. 319, 576). Ionisation from those cores is left out.", "on_G₀W₀'s_levels": "The same sum, on ωB97X-D3(BJ)'s orbitals in that basis, with their binding energies from PySCF's G₀W₀ (density-fitted, by analytic continuation), and with no level moved. Each estimates a band of the photoelectron spectrum, without spin–orbit coupling, though beyond about 20 eV a real band often breaks up into satellites. Levels that DFT puts deeper than 40 eV only keep DFT's energies, and are marked so. A level's make-up is Löwdin's, in the free atoms' orbitals. Each spin has levels of its own, which only roughly stand for the ion's multiplets.", "dipole_and_polarisability": "ωB97M-V without its VV10 term, in PySCF, with all electrons in x2c-TZVPPall and diffuse functions. The polarisability is the electronic part alone, from the dipole in small static fields."}, "checks_against_measurements": ["On 1 measured peak cross section of a transition metal's compound, BEB on Hartree–Fock's levels is off by 0.30 Å² (2.0%), but that is too few to judge. BEB on G₀W₀'s levels is off by 9.7%.", "The rates, and the cross sections away from the peak, aren't checked.", "On 23 measured first photoelectron bands of transition metals' compounds (mostly closed shells), G₀W₀ is off by a mean of 0.25 eV (2.6%) and at most 0.7 eV, which passes the limit of 5% that was set beforehand. Their deeper levels aren't checked.", "On 16 measured polarisabilities (of hydrides, halides, three metallocenes and OsO4), ωB97M-V is off by a mean of 0.31 Å³ (3.6%), which passes the limit of 6% that was set beforehand, as do its trends. It had no case like this one, so this counts as unchecked."], "doubts": ["Some of these results are doubtful; see the notes after them."], "vertical_ionisation_energy_eV": {"ωB97M-V": 8.15, "PBE0-D3(BJ)": 8.0, "r²SCAN-D4": 7.67, "B2GP-PLYP-D3(BJ)": 8.31, "CCSD(T)": 8.18}, "Hartree–Fock_orbitals_[binding_eV,kinetic_eV,electrons]": [[8.7, 39.4, 2, "moved to the ionisation energy"], [9.3, 30.5, 2], [11.8, 168.6, 1], [12.0, 62.7, 2], [12.0, 67.4, 1], [12.5, 60.1, 1], [14.5, 37.9, 4], [14.9, 27.6, 1], [14.9, 59.7, 1], [15.1, 38.8, 2], [15.2, 34.0, 2], [15.4, 70.0, 1], [16.0, 187.4, 1], [16.7, 51.3, 1], [17.3, 190.8, 1], [18.3, 145.9, 1], [18.6, 181.9, 1], [18.9, 138.0, 1], [19.4, 26.0, 1], [19.8, 64.7, 1], [20.3, 37.0, 4], [26.4, 41.7, 4], [32.2, 38.2, 2], [33.8, 73.1, 2], [67.0, 101.6, 1], [68.7, 102.7, 2], [79.9, 104.9, 2], [82.0, 106.1, 1], [109.6, 55.7, 1], [120.1, 56.8, 1], [305.9, 435.9, 10], [557.5, 794.4, 2]], "BEB_cross_section_Å²": {"10 eV": 0.467, "12 eV": 1.17, "15 eV": 2.46, "20 eV": 5.37, "30 eV": 9.94, "50 eV": 14.0, "70 eV": 15.1, "100 eV": 15.1, "200 eV": 12.5, "500 eV": 7.66, "1000 eV": 4.75}, "its_peak": {"eV": 82, "Å²": 15.2}, "BEB_rate_coefficient_for_Maxwellian_electrons_m³_per_s": {"kT = 2 eV": {"value": 6.1e-16, "with_the_methods'_highest_and_lowest_ionisation_energies": [5.7e-16, 7.5e-16]}, "kT = 3 eV": {"value": 3.9e-15, "with_the_methods'_highest_and_lowest_ionisation_energies": [3.7e-15, 4.4e-15]}, "kT = 5 eV": {"value": 2.1e-14, "with_the_methods'_highest_and_lowest_ionisation_energies": [2.1e-14, 2.3e-14]}, "kT = 10 eV": {"value": 1e-13, "with_the_methods'_highest_and_lowest_ionisation_energies": [1e-13, 1.1e-13]}}, "on_G₀W₀'s_levels": {"G₀W₀_levels_[binding_eV,kinetic_eV,electrons,make-up]": [[8.1, 173.8, 1, "96% Fe 3d"], [8.2, 72.1, 1, "74% C 2p"], [8.4, 63.5, 1, "82% C 2p"], [9.2, 37.4, 2, "88% C 2p"], [10.4, 89.4, 1, "63% O 2p, 21% Fe 3d"], [10.6, 62.5, 2, "80% O 2p"], [10.8, 186.8, 1, "97% Fe 3d"], [11.1, 63.8, 1, "87% O 2p"], [11.7, 140.1, 1, "56% Fe 3d"], [11.8, 184.3, 1, "93% Fe 3d"], [12.8, 114.0, 2, "48% Fe 3d, 30% C 2p"], [13.3, 38.0, 3, "77% C 2p"], [13.3, 48.4, 1, "70% C 2p"], [13.7, 31.0, 1, "79% C 2p"], [14.0, 35.1, 2, "70% C 2p, 26% H 1s"], [14.0, 53.2, 2, "64% C 2p"], [14.1, 80.2, 1, "46% C 2p, 32% Fe 3d"], [15.5, 52.6, 1, "63% O 2p"], [16.0, 73.7, 1, "53% O 2p, 21% Fe 3d"], [17.7, 26.6, 1, "56% C 2p, 30% H 1s"], [17.8, 29.8, 1, "54% C 2p, 29% H 1s"], [18.2, 36.8, 4, "48% C 2p, 25% C 2s"], [22.7, 42.3, 4, "55% C 2s, 30% C 2p"], [27.2, 39.3, 2, "63% C 2s, 25% C 2p"], [29.2, 73.5, 2, "74% O 2s"], [61.2, 102.4, 3, "99% Fe 3p", "DFT's"], [66.0, 104.3, 2, "100% Fe 3p", "DFT's"], [67.4, 104.8, 1, "99% Fe 3p", "DFT's"], [96.7, 55.6, 1, "98% Fe 3s", "DFT's"], [101.7, 56.4, 1, "98% Fe 3s", "DFT's"], [279.9, 435.5, 10, "99% C 1s", "DFT's"], [521.6, 793.9, 2, "100% O 1s", "DFT's"]], "BEB_cross_section_Å²": {"10 eV": 0.375, "12 eV": 1.18, "15 eV": 2.92, "20 eV": 6.37, "30 eV": 11.5, "50 eV": 16.1, "70 eV": 17.3, "100 eV": 17.3, "200 eV": 14.4, "500 eV": 8.89, "1000 eV": 5.51}, "its_peak": {"eV": 82, "Å²": 17.5}, "BEB_rate_coefficient_for_Maxwellian_electrons_m³_per_s": {"kT = 2 eV": 6.2e-16, "kT = 3 eV": 4.2e-15, "kT = 5 eV": 2.4e-14, "kT = 10 eV": 1.2e-13}, "agreement": "Its first level, at 8.12 eV, is 1% below ωB97M-V's vertical ionisation energy without its spin–orbit shift. Its peak is 15% above that on Hartree–Fock's levels, and its rate at kT = 3 eV is 9% above theirs."}, "in_ωB97M-V": {"dipole_moment_D": 1.65, "mean_polarisability_Å³": 12.2}, "atoms_in_ωB97X-D3(BJ)_Å": "Fe 0.000 0.000 0.000; C 1.172 1.902 0.031; C 0.381 1.903 1.217; C -0.988 1.936 0.836; C -1.052 1.951 -0.583; C 0.282 1.930 -1.088; H 2.261 1.906 -0.014; H 0.761 1.882 2.240; H -1.841 1.931 1.516; H -1.963 1.976 -1.182; H 0.572 1.965 -2.138; O -0.041 -1.801 0.102; H 0.019 -2.398 -0.647", "notes_on_the_results": {"doubts": ["In ωB97M-V, FeCp(OH)⁺ at the neutral's structure is a mixture of spins (⟨S²⟩ is 4.25, against 3.75 for a pure quartet), and no energy is corrected for that."]}, "run_times": ["ωB97X-D3(BJ) relaxations of a neutral species, with its vibrations, and its single points in four functionals and with spin–orbit coupling, and its ions at that structure, its Hartree–Fock orbitals and its dipole in small fields, in PySCF (13 atoms): 960 s on 8 vCPUs (AMD EPYC).", "ωB97X-D3(BJ) single points of a neutral and its cation, with the neutral's Hartree–Fock orbitals and G0W0 levels, in PySCF (13 atoms): 238 s on 4 vCPUs (Intel Xeon)."]}